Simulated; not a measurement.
{"formula": "C5H11N13O7", "space_group": "P-1", "property": "effective masses", "method": {"name": "r²SCAN+rVV10 without spin–orbit coupling or phonons, as the bare bands' conductivity masses, averaged over each edge's carriers at 300 K", "program": "The DFT code and BoltzTraP2 26.3.1"}, "notes": ["A carrier's mass is the harmonic mean over directions.", "The distance to the next band is the least at one k-point, among the states within 0.1 eV of the edge.", "A density-of-states mass gives the effective density of states at 300 K, and can lie under the conductivity mass where a band isn't parabolic.", "Coordinates of k are in the reciprocal axes of the conventional cell.", "The remaining notes are on the crystal's structure and ground state.", "In a crystal of molecules, the gap in r²SCAN+rVV10 was typically 35 to 45% narrower than by G₀W₀ in our tests."], "values": {"electron_mass_mₑ": 14, "electron_masses_by_direction_mₑ": {"at 22° from the normal to the ac plane": 7.6, "at 26° from [111]": 19, "at 15° from [10−1]": 33}, "electron_density_of_states_mass_mₑ": 8.7, "effective_density_of_conduction_states_at_300_K_per_cm3": 6.4e+20, "conduction_bottom_at": "Γ", "distance_to_the_next_conduction_band_eV": 0.0, "hole_mass_mₑ": 10, "hole_masses_by_direction_mₑ": {"at 12° from c": 4.9, "at 12° from the normal to the bc plane": 17, "at 2° from the normal to the ac plane": 44}, "hole_density_of_states_mass_mₑ": 7.7, "effective_density_of_valence_states_at_300_K_per_cm3": 5.4e+20, "valence_top_at": "zone-boundary point k = (0, 0.5, 0)", "distance_to_the_next_valence_band_eV": 0.13}, "structure": {"cell": {"a": 6.253, "b": 9.647, "c": 11.062, "alpha": 77.82, "beta": 76.99, "gamma": 88.97}, "sites": [["C", "2i", 0.1405, 0.0407, 0.1406], ["C", "2i", 0.1653, 0.8231, 0.2424], ["C", "2i", 0.2163, 0.6749, 0.2687], ["C", "2i", 0.3144, 0.4658, 0.2336], ["C", "2i", 0.3411, 0.3438, 0.4201], ["H", "2i", -0.0041, 0.1056, 0.3184], ["H", "2i", 0.1069, 0.2489, 0.073], ["H", "2i", 0.1174, 0.825, 0.5018], ["H", "2i", 0.1491, 0.7022, 0.6157], ["H", "2i", 0.2159, 0.1508, 0.9573], ["H", "2i", 0.2047, 0.6082, 0.0043], ["H", "2i", 0.2594, 0.8802, 0.0387], ["H", "2i", 0.294, 0.3739, 0.6005], ["H", "2i", 0.3923, 0.2075, 0.5766], ["H", "2i", 0.4642, 0.6493, 1.0017], ["H", "2i", 0.4641, 0.1702, 0.3367], ["O", "2i", 0.0837, 0.6084, 0.8536], ["O", "2i", 0.1345, 0.8046, 0.5891], ["O", "2i", 0.2032, 0.5224, 0.6857], ["O", "2i", 0.2436, 0.4063, 0.87], ["O", "2i", 0.3235, 0.1407, 0.7944], ["O", "2i", 0.379, 0.9153, 0.8542], ["O", "2i", 0.4557, 0.0166, 0.6542], ["N", "2i", 0.0701, 0.0291, 0.2665], ["N", "2i", 0.0852, 0.8936, 0.3302], ["N", "2i", 0.1483, 0.1544, 0.0501], ["N", "2i", 0.1772, 0.5117, 0.8047], ["N", "2i", 0.2021, 0.9097, 0.1239], ["N", "2i", 0.2178, 0.6011, 0.383], ["N", "2i", 0.2702, 0.5983, 0.1743], ["N", "2i", 0.2789, 0.4707, 0.3587], ["N", "2i", 0.3041, 0.6569, 0.0458], ["N", "2i", 0.3437, 0.3061, 0.5408], ["N", "2i", 0.3853, 0.0236, 0.7687], ["N", "2i", 0.3867, 0.3462, 0.2077], ["N", "2i", 0.4006, 0.2702, 0.328]], "relaxed_in": "r²SCAN+rVV10", "starting_structure": "a measured one from the Crystallography Open Database"}, "ground_state": {"method": "r²SCAN+rVV10", "program": "dft", "energy_above_hull_meV_per_atom": 401, "magnetic_order": "none"}, "notes_on_the_results": {"notes": ["The remaining notes are on the crystal's structure and ground state.", "Its volume ends 5% smaller than in the measured structure from which it began. The calculation leaves out thermal and zero-point expansion."], "on_the_method": {"known_error": "We have no test on crystals of molecules or on bands as narrow as its electrons' and holes', whose masses depend strongly on the functional, and whose real carriers often hop as small polarons."}}, "run_times": {"this_property": ["r²SCAN+rVV10 single point with band energies, 4 runs (72 atoms, 16 k-points): from 39 s (bands at 50 k-points) to 4.5 min (bands at 320 k-points) on 16 vCPUs, summing to 9.6 min.", "BoltzTraP2, band interpolation and Boltzmann transport (72 atoms, 4 bands, 268 irreducible k-points): 3 s on 4 vCPUs (AMD EPYC).", "Together these used 2.6 vCPU-hours."]}}